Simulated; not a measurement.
{"formula": "Ba2MgGa3Sn4", "space_group": "P-4m2", "property": "plasma frequency and Fermi velocity", "method": {"name": "r²SCAN", "program": "The DFT code and BoltzTraP2 26.3.1", "known_error": "In our tests on 28 metals, its plasma frequencies missed the measured ones by 13% in the median and were mostly too high, most of all in the magnets Fe and FeSn, at 1.7 and 2.6 times the measured."}, "notes": ["BoltzTraP2 interpolated the bands from 195 irreducible k-points. The sums over the Fermi surface are at 300 K, without spin–orbit coupling. The plasma frequency is Drude's, unscreened. All electrons are taken to have one mean free path λ, which isn't calculated. Correlations that make electrons heavier are left out.", "The remaining notes are on the crystal's structure and ground state.", "r²SCAN puts grey tin, the reference for Sn, about 0.1 eV per atom too far below white tin, the metal (against the real difference in Mehl et al., arXiv:2010.07168). So a metal's formation energy can be about 0.1 eV too high for each Sn atom, as our fit to measured intermetallics also finds, with a wide scatter. That changes its energy above the hull only where elemental Sn is a competing phase."], "values": {"plasma_frequency_eV": 4.6, "rms_fermi_velocity_1e5_m_per_s": 9.07, "resistivity_times_mean_free_path_1e-16_ohm_m2": 23.5, "lowest_plasma_frequency_eV": 1.13, "highest_plasma_frequency_eV": 5.58, "resistivity_times_mean_free_path_along_best_axis_1e-16_ohm_m2": 16.4, "resistivity_times_mean_free_path_along_worst_axis_1e-16_ohm_m2": 171}, "structure": {"cell": {"a": 5.059, "c": 10.882}, "sites": [["Ba", "2g", 0, 0.5, 0.2506], ["Mg", "1a", 0, 0, 0], ["Ga", "1b", 0.5, 0.5, 0], ["Ga", "2g", 0, 0.5, 0.6196], ["Sn", "1c", 0.5, 0.5, 0.5], ["Sn", "1d", 0, 0, 0.5], ["Sn", "2g", 0, 0.5, 0.8692]], "relaxed_in": "r²SCAN", "starting_structure": "a calculated one from the Alexandria database"}, "ground_state": {"method": "r²SCAN", "program": "dft", "energy_above_hull_meV_per_atom": 47, "magnetic_order": "none"}, "notes_on_the_results": {"notes": ["The plasma frequency is 5.58 eV in the ab plane and 1.13 along c, with a root mean square of 4.60. On their own k-mesh, these sums have 0.27 states per eV and atom at the Fermi level.", "The resistivity times λ is 16.4 × 10⁻¹⁶ Ω m² in the ab plane and 171 along c, with a harmonic mean of 23.5."]}, "run_times": {"this_property": ["r²SCAN single point with band energies (10 atoms, 192 k-points, bands at 40 k-points): 28 s on 4 vCPUs (AMD EPYC).", "r²SCAN single point with band energies, 4 runs (10 atoms, 192 k-points): from 14 s (bands at 84 k-points) to 28 s (bands at 320 k-points) on 16 vCPUs (AMD EPYC), summing to 82 s.", "BoltzTraP2, band interpolation and Boltzmann transport, 3 runs (10 atoms): from 6 s (5 bands, 84 irreducible k-points) to 7 s (7 bands, 195 irreducible k-points) on 4 vCPUs (Intel Xeon), summing to 20 s.", "Together these used 25 vCPU-minutes."]}}